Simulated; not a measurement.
{"property": "core-level binding energies and their shifts (XPS)", "surface": "bare MgO(100)", "species": "W(NtBu)2(NMe2)2 (bis(tert-butylimido)bis(dimethylamido)tungsten), adsorbed whole. Its W is bonded to 1 O of the surface; 3 of its N are each bonded to 1 Mg of the surface.", "structure_from": "r²SCAN+rVV10 in our DFT code relaxed it, after a search with a learned potential. It's the lowest structure found in which the adsorbate stays whole, and its reactions, which may lead lower, weren't searched for. In that functional it lies at -1.78 eV from the clean slab and the free adsorbate.", "series": ["Core levels after adsorption of compounds of W on bare MgO(100), changing the ligands", "Core levels after adsorption of W(NtBu)2(NMe2)2 on bare oxides, changing the oxide"], "slab": "The slab was cut from the bulk crystal, with 3 planes, of which the lowest is held. Its back is bare and relaxed. Its pattern was then repeated in a wider cell. Here its cell has 60 Mg, 60 O, W, 12 C, 4 N and 30 H in all, on 1.76 nm², which makes 0.57 of the added species per nm².", "definition": "A binding energy is the energy that takes one electron out of that atom's core shell, with the other electrons relaxed and the nuclei held, as in the main line of an X-ray photoelectron spectrum (XPS). It counts from the clean face's vacuum level, with the substrate's own lines held where they are on the clean face, as spectra are aligned in practice. A measured spectrum counts from the sample's Fermi level, and so lies several eV lower, so it's the distances between the lines here, the substrate's included, that compare with one. A shift is this line less the other, so that a positive one is a higher binding energy. Its initial-state part is the change in the depth of the shell's Kohn–Sham level without a hole, and its final-state part is the rest, which is negative where the hole is better screened. Satellites, multiplets and vibrations are left out.", "method": "Plane-wave PAW DFT in VASP 6.6.1, in r²SCAN, HSE06 and PBEsol, all on that one structure, with a cutoff of 450 eV, real-space projectors, Gaussian smearing of 0.05 eV, the Γ point, and the Coulomb kernel cut off across the vacuum. The PAW files are Mg_GW, O, W_sv_GW, C, N_GW and H. Each energy is the difference of two self-consistent total energies, with and without the hole (ΔSCF). The hole is spherical and has no spin, and the rest of the core is frozen. The runs have no spin. The electron leaves the slab. Our own classical correction turns the thin slab, with a hole in every cell, into a thick solid with one hole. It treats the hole as a charge in a layered dielectric (after Komsa and Pasquarello, Phys. Rev. Lett. 110, 095505, 2013), whose permittivity is the slab's own answer to a field in r²SCAN. With a hole the bands' fillings are held, with few or no empty bands, so VASP's warnings of too few bands and of their order are expected. The energy is minimised until a step gains under 3 meV, or for at most 16 steps (twice, if those still gain over 30), in PBEsol from the ground state's orbitals, and then in each other functional from the last one's. That aims at the state which grows out of the ground state, though where the hole pulls an empty level down, electrons can drift into it. Charges are Bader's, from critic2, and count the hole's own. They're only a rough guide to a shift, since a hole makes its atom's basin swell, and the border between two atoms of one element moves easily. So a species' gain of Bader electrons overstates what the hole draws from the slab, most of all where its atom is bonded to the surface. A bond here is a distance within about 0.4 Å of the sum of two covalent radii.", "scale": "The calculation gives only differences, so each functional is made to match one measured line of each element, which no shift depends on: W 4f7/2 at 31.4 eV from the Fermi level in tungsten (as given by the X-Ray Data Booklet), with HSE06 made to match r²SCAN on a smaller cell of it; N 1s at 405.52 eV in NH3 gas (as given by Jana and Herbert, 2023); C 1s at 290.84 eV in CH4 gas (as given by Wang and Chong, 2025); Mg 2p3/2 at 49.5 eV from the Fermi level in magnesium (as given by the X-Ray Data Booklet), with HSE06 made to match r²SCAN on MgCp2 gas instead; O 1s at 539.9 eV in H2O gas (as given by Ozaki et al., 2016). ", "known_errors": "Our lab check was on OH, water and small molecules on oxides, half of them on TiO₂. r²SCAN missed 14 measured shifts between two lines of one element in one sample by 0.30 eV on average, or 11% of their mean size (HSE06 by 0.31 eV and PBEsol by 0.29 eV), and by 1.1 at most, and had the right sign in 14 of the 14 of 0.2 eV or more. It missed 4 distances between lines of unlike elements by 0.34 eV on average, or 0.16% (HSE06 by 0.26 eV and PBEsol by 0.53 eV), and by 0.5 at most. That met our own marks. It had no case like this one, with such a species on this sort of substrate, so these values' errors may be larger. A transition metal's own line in a compound is less sure: r²SCAN missed 6 measured shifts of Ti, Cr, Fe and Co between gases by 0.45 eV on average, or 18% (HSE06 by 0.30 eV). The scale of W and Mg is set in a metallic crystal, and carries over to other materials less well. On such scales r²SCAN's binding energies of gases were off from measurements by -0.1 to +0.1 eV for Sn, -1.2 to -0.3 eV for Ti, -1.1 to -0.3 eV for Cr, +0.3 to +0.4 eV for Fe and +0.2 to +0.9 eV for Co (at most 0.3%), and no other element was tested. A distance between such a line and another element's has that error too, and shifts between like compounds should be surer. On the molecules by which we chose the PAW files, r²SCAN's shifts differed on average from those of all-electron PySCF, whose whole core relaxes, by 0.07 eV for W (1%; 4 molecules; 0.03 eV in the final-state part alone), 0.04 eV for N (1%; 8 molecules; 0.02 eV in the final-state part alone), 0.05 eV for C (1%; 10 molecules; 0.03 eV in the final-state part alone), 0.29 eV for Mg (12%; 4 molecules; 0.07 eV in the final-state part alone) and 0.03 eV for O (2%; 8 molecules; 0.05 eV in the final-state part alone). In tests on a few insulators and semiconductors, a line moved by 0.03 eV on average and 0.16 at most with the holes twice as far apart, at the same coverage (21 holes, in PBEsol); by 0.03 eV on average and 0.10 at most with a thicker slab (9 holes, in PBEsol); by 0.01 eV on average and 0.08 at most with a finer k-mesh (15 holes, in PBEsol); by 0.03 eV on average and 0.13 at most with a cutoff of 600 eV and exact projectors (9 holes, in r²SCAN). Between our thin slabs of one compound, the distance of the substrate's own lines from each other varies by up to about 0.4 eV (0.7 in SrTiO₃). No shift of a surface species from a free molecule was checked against measurements, and such a one also has the error of the face's vacuum level. The lines are for this coverage, and include the field of the species in the other cells. In three PBEsol tests outside metals, a quarter of the coverage moved a line by 0.14 to 0.37 eV, or 14 to 27% of the species' change to the vacuum level. A line also depends on its structure: bonds 0.02 Å shorter moved one molecule's Hf 4f by 0.22 eV.", "substrate": {"about": "Its own lines are of a hole on one atom near the clean slab's middle, which is only 2 Å under its outermost atoms, moved by their initial-state shifts to the mean of that element's atoms there.", "binding_energy_eV": {"Mg 2p3/2": {"r²SCAN": 53.14, "HSE06": 53.14, "PBEsol": 53.01}, "O 1s": {"r²SCAN": 533.87, "HSE06": 533.69, "PBEsol": 534.04}}, "electronic_permittivity_in_the_slab's_middle_in_r²SCAN": 3.1, "change_of_the_vacuum_level_from_the_clean_face's_in_r²SCAN_eV": -0.21}, "lines": [{"line": "W 4f7/2", "atom": "W1", "which_is": "W in W(NtBu)2(NMe2)2, bonded to 4 N, and to O of the surface", "atoms_like_it_with_itself": 1, "bond_lengths_ang": {"N": [1.77, 1.79, 2.13, 2.13], "surface O": [2.12]}, "height_over_the_clean_face's_outermost_heavy_atom_ang": 2.6, "binding_energy_eV": {"r²SCAN": 37.94, "HSE06": 38.09, "PBEsol": 37.65}, "shifts": [{"from": "free W(NtBu)2(NMe2)2's W bonded to 4 N", "eV": {"r²SCAN": -0.21, "HSE06": -0.23, "PBEsol": -0.22}, "initial-state_part_in_r²SCAN_eV": 0.62, "final-state_part_in_r²SCAN_eV": -0.83}], "in_r²SCAN": {"bader_charge_without_and_with_the_hole_e": [2.47, 2.2], "species'_gain_of_bader_electrons_with_the_hole": 0.23, "correction_for_the_hole's_images_already_included_eV": 2.02}}, {"line": "N 1s", "atom": "N2", "which_is": "N in W(NtBu)2(NMe2)2, bonded to 2 C and W, and to Mg of the surface", "atoms_like_it_with_itself": 2, "bond_lengths_ang": {"C": [1.46, 1.46], "W": [2.13], "surface Mg": [2.18]}, "height_over_the_clean_face's_outermost_heavy_atom_ang": 2.3, "binding_energy_eV": {"r²SCAN": 402.4, "HSE06": 402.43, "PBEsol": 402.57}, "shifts": [{"from": "free W(NtBu)2(NMe2)2's N bonded to 2 C and W", "eV": {"r²SCAN": -0.93, "HSE06": -0.95, "PBEsol": -0.93}, "initial-state_part_in_r²SCAN_eV": -0.38, "final-state_part_in_r²SCAN_eV": -0.55}], "in_r²SCAN": {"bader_charge_without_and_with_the_hole_e": [-1.27, -1.21], "species'_gain_of_bader_electrons_with_the_hole": 0.13, "correction_for_the_hole's_images_already_included_eV": 1.97}}, {"line": "C 1s", "atom": "C3", "which_is": "C in W(NtBu)2(NMe2)2, bonded to 3 H and N", "atoms_like_it_with_itself": 4, "bond_lengths_ang": {"H": [1.09, 1.1, 1.1], "N": [1.46]}, "height_over_the_clean_face's_outermost_heavy_atom_ang": 2.9, "binding_energy_eV": {"r²SCAN": 289.79, "HSE06": 289.79, "PBEsol": 289.75}, "shifts": [{"from": "free W(NtBu)2(NMe2)2's C bonded to 3 H and N", "eV": {"r²SCAN": -1.07, "HSE06": -1.1, "PBEsol": -1.08}, "initial-state_part_in_r²SCAN_eV": -0.15, "final-state_part_in_r²SCAN_eV": -0.92}], "in_r²SCAN": {"bader_charge_without_and_with_the_hole_e": [0.35, -0.8], "species'_gain_of_bader_electrons_with_the_hole": 0.12, "range_of_the_like_atoms'_initial-state_shifts_from_this_one_eV": [-0.03, 0.18], "correction_for_the_hole's_images_already_included_eV": 1.99}}, {"line": "N 1s", "atom": "N4", "which_is": "N in W(NtBu)2(NMe2)2, bonded to C and W, and to Mg of the surface", "atoms_like_it_with_itself": 1, "bond_lengths_ang": {"C": [1.47], "W": [1.79], "surface Mg": [2.45]}, "height_over_the_clean_face's_outermost_heavy_atom_ang": 2.6, "binding_energy_eV": {"r²SCAN": 401.95, "HSE06": 402.02, "PBEsol": 402.15}, "shifts": [{"from": "free W(NtBu)2(NMe2)2's N bonded to C and W", "eV": {"r²SCAN": -0.11, "HSE06": -0.12, "PBEsol": -0.12}, "initial-state_part_in_r²SCAN_eV": 0.64, "final-state_part_in_r²SCAN_eV": -0.75}], "in_r²SCAN": {"bader_charge_without_and_with_the_hole_e": [-1.21, -1.12], "species'_gain_of_bader_electrons_with_the_hole": 0.17, "correction_for_the_hole's_images_already_included_eV": 1.99}}, {"line": "N 1s", "atom": "N5", "which_is": "N in W(NtBu)2(NMe2)2, bonded to C and W", "atoms_like_it_with_itself": 1, "bond_lengths_ang": {"C": [1.44], "W": [1.77]}, "height_over_the_clean_face's_outermost_heavy_atom_ang": 4.3, "doubt": "Its energy was slow to settle, probably as electrons drifted into a level that the hole pulls down. So every functional's value may include some or all of that transfer, and a measured line may be split, or lie higher. ", "binding_energy_eV": {"r²SCAN": 401.58, "HSE06": 401.66, "PBEsol": 401.78}, "shifts": [{"from": "free W(NtBu)2(NMe2)2's N bonded to C and W", "eV": {"r²SCAN": -0.48, "HSE06": -0.48, "PBEsol": -0.5}, "initial-state_part_in_r²SCAN_eV": 0.31, "final-state_part_in_r²SCAN_eV": -0.79}], "in_r²SCAN": {"bader_charge_without_and_with_the_hole_e": [-1.19, -1.11], "species'_gain_of_bader_electrons_with_the_hole": 0.19, "correction_for_the_hole's_images_already_included_eV": 2.02}}, {"line": "C 1s", "atom": "C6", "which_is": "C in W(NtBu)2(NMe2)2, bonded to N and 3 C", "atoms_like_it_with_itself": 2, "bond_lengths_ang": {"N": [1.44], "C": [1.54, 1.54, 1.54]}, "height_over_the_clean_face's_outermost_heavy_atom_ang": 5.6, "binding_energy_eV": {"r²SCAN": 290.72, "HSE06": 290.8, "PBEsol": 290.82}, "shifts": [{"from": "free W(NtBu)2(NMe2)2's C bonded to N and 3 C", "eV": {"r²SCAN": -0.27, "HSE06": -0.28, "PBEsol": -0.29}, "initial-state_part_in_r²SCAN_eV": 0.36, "final-state_part_in_r²SCAN_eV": -0.63}], "in_r²SCAN": {"bader_charge_without_and_with_the_hole_e": [0.48, -0.65], "species'_gain_of_bader_electrons_with_the_hole": 0.15, "correction_for_the_hole's_images_already_included_eV": 2.19}}, {"line": "C 1s", "atom": "C7", "which_is": "C in W(NtBu)2(NMe2)2, bonded to 3 H and C", "atoms_like_it_with_itself": 6, "bond_lengths_ang": {"H": [1.09, 1.09, 1.09], "C": [1.53]}, "height_over_the_clean_face's_outermost_heavy_atom_ang": 3.0, "binding_energy_eV": {"r²SCAN": 289.23, "HSE06": 289.24, "PBEsol": 289.23}, "shifts": [{"from": "free W(NtBu)2(NMe2)2's C bonded to 3 H and C", "eV": {"r²SCAN": -0.63, "HSE06": -0.65, "PBEsol": -0.67}, "initial-state_part_in_r²SCAN_eV": 0.27, "final-state_part_in_r²SCAN_eV": -0.9}], "in_r²SCAN": {"bader_charge_without_and_with_the_hole_e": [0.07, -1.13], "species'_gain_of_bader_electrons_with_the_hole": 0.12, "range_of_the_like_atoms'_initial-state_shifts_from_this_one_eV": [-0.12, 0.07], "correction_for_the_hole's_images_already_included_eV": 1.99}}, {"line": "Mg 2p3/2", "atom": "Mg8", "which_is": "surface Mg bonded to 5 O, and to N of the species", "atoms_like_it_with_itself": 2, "bond_lengths_ang": {"O": [2.07, 2.13, 2.14, 2.2, 2.22], "species N": [2.18]}, "height_over_the_clean_face's_outermost_heavy_atom_ang": 0.1, "binding_energy_eV": {"r²SCAN": 53.31, "HSE06": 53.35, "PBEsol": 53.15}, "shifts": [{"from": "the substrate's own line", "eV": {"r²SCAN": 0.16, "HSE06": 0.21, "PBEsol": 0.14}, "initial-state_part_in_r²SCAN_eV": 0.16, "final-state_part_in_r²SCAN_eV": 0.0}], "in_r²SCAN": {"bader_charge_without_and_with_the_hole_e": [1.68, 2.26], "correction_for_the_hole's_images_already_included_eV": 1.81}}, {"line": "Mg 2p3/2", "atom": "Mg9", "which_is": "surface Mg bonded to 5 O, and to N of the species", "atoms_like_it_with_itself": 1, "bond_lengths_ang": {"O": [2.03, 2.11, 2.11, 2.2, 2.31], "species N": [2.45]}, "height_over_the_clean_face's_outermost_heavy_atom_ang": 0.1, "binding_energy_eV": {"r²SCAN": 53.77, "HSE06": 53.83, "PBEsol": 53.62}, "shifts": [{"from": "the substrate's own line", "eV": {"r²SCAN": 0.63, "HSE06": 0.68, "PBEsol": 0.61}, "initial-state_part_in_r²SCAN_eV": 0.61, "final-state_part_in_r²SCAN_eV": 0.02}], "in_r²SCAN": {"bader_charge_without_and_with_the_hole_e": [1.68, 2.25], "correction_for_the_hole's_images_already_included_eV": 1.81}}, {"line": "O 1s", "atom": "O10", "which_is": "surface O bonded to 4 Mg, and to W of the species", "atoms_like_it_with_itself": 1, "bond_lengths_ang": {"Mg": [2.18, 2.2, 2.2, 2.31], "species W": [2.12]}, "height_over_the_clean_face's_outermost_heavy_atom_ang": 0.5, "binding_energy_eV": {"r²SCAN": 534.29, "HSE06": 534.19, "PBEsol": 534.42}, "shifts": [{"from": "the substrate's own line", "eV": {"r²SCAN": 0.42, "HSE06": 0.49, "PBEsol": 0.38}, "initial-state_part_in_r²SCAN_eV": 1.13, "final-state_part_in_r²SCAN_eV": -0.71}], "in_r²SCAN": {"bader_charge_without_and_with_the_hole_e": [-1.54, -0.92], "correction_for_the_hole's_images_already_included_eV": 1.87}}], "agreement_of_the_functionals": {"shifts_whose_sign_they_agree_on": 10, "shifts_whose_sign_they_disagree_on": 0, "their_mean_span": "0.04 eV, or 9% of the shifts' mean size"}, "clean_face's_top_atoms'_binding_energies_in_r²SCAN_eV": ["O bonded to 5 Mg, 0.0 Å deep: 533.71", "Mg bonded to 5 O, 0.0 Å deep: 53.87"], "structure": {"about": "In Å, with z along the outward normal. The atoms with lines are numbered, and the rest of the species and the slab's nearest atoms follow.", "cell_ang": [[13.266, 0.0, 0.0], [0.0, 13.266, 0.0], [0.0, 0.0, 22.0]], "atoms": ["W1 0.00 0.00 0.00", "N2 1.06 1.83 -0.27", "C3 -1.36 -2.69 0.35", "N4 -1.71 0.51 -0.02", "N5 0.51 -0.15 1.68", "C6 1.08 -0.31 3.00", "C7 -4.09 0.02 0.37", "Mg8 1.05 1.94 -2.45", "Mg9 -1.75 0.58 -2.47", "O10 0.41 -0.13 -2.08", "C -3.18 2.30 0.77", "C -2.86 0.81 0.85", "C -2.57 0.44 2.30", "H -3.41 2.59 -0.26", "H -2.35 2.90 1.13", "H -4.06 2.52 1.37", "H -3.88 -1.05 0.31", "H -4.91 0.16 1.07", "H -4.40 0.39 -0.60", "H -1.69 0.97 2.66", "H -2.38 -0.63 2.39", "H -3.43 0.69 2.92", "C 0.28 -1.35 3.79", "C 1.03 1.02 3.76", "C 2.54 -0.78 2.90", "H -0.76 -1.04 3.90", "H 0.29 -2.32 3.29", "H 0.71 -1.47 4.79", "H 1.62 1.79 3.25", "H 0.00 1.38 3.84", "H 1.43 0.89 4.76", "H 2.61 -1.74 2.39", "H 2.97 -0.89 3.90", "H 3.14 -0.05 2.35", "C 0.99 -2.83 0.25", "N -0.17 -2.11 -0.26", "H 0.97 -3.88 -0.09", "H 1.93 -2.40 -0.10", "H 1.00 -2.84 1.35", "H -1.38 -3.78 0.14", "H -2.25 -2.24 -0.08", "H -1.38 -2.56 1.44", "C 0.39 2.99 0.31", "C 2.42 1.79 0.25", "H 0.25 2.89 1.40", "H -0.58 3.12 -0.15", "H 1.00 3.89 0.13", "H 2.96 0.90 -0.10", "H 2.43 1.80 1.35", "H 2.99 2.67 -0.09", "O -3.67 1.23 -2.63", "O 1.70 3.89 -2.61", "O -0.99 2.55 -2.60", "O -2.32 -1.44 -2.60", "O 3.04 1.19 -2.63", "Mg -0.32 -2.18 -2.44", "Mg 2.41 -0.80 -2.63", "O -1.61 0.54 -4.66", "O 1.01 1.84 -4.67", "Mg -4.30 -0.79 -2.64", "Mg -2.97 3.22 -2.65", "O 1.72 -2.77 -2.64", "Mg 0.34 -0.11 -4.77", "Mg 3.68 3.20 -2.65", "Mg 1.03 -4.77 -2.65", "O -6.28 -0.12 -2.60", "O -0.97 -4.13 -2.61", "Mg -5.62 1.88 -2.65", "Mg -0.31 4.53 -2.63", "Mg -2.96 -3.44 -2.63", "Mg -3.62 1.21 -4.71", "Mg 1.68 3.86 -4.70", "Mg -0.96 2.52 -4.68", "Mg -2.28 -1.44 -4.67"]}, "run_times": ["the ground state of a slab in VASP, in PBEsol and then r²SCAN and then HSE06, with its answer to a field (167 atoms): 1,359 s on 16 vCPUs (AMD EPYC).", "a core hole of a slab in VASP, in PBEsol and then r²SCAN and then HSE06, 10 runs (167 atoms): 898 to 1,618 s each on 16 vCPUs (AMD EPYC, Intel Xeon)."]}